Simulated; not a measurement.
{"formula": "Ag2CrO4", "space_group": "Pnma", "property": "the gap and the moments in a hybrid functional", "method": {"name": "a hybrid functional, starting from the crystal as relaxed in r²SCAN", "program": "dft", "settings": {"hybrid": "r2SCAN0"}, "run_in": "r²SCAN0", "as_run": ["The DFT code calculated the crystal as relaxed in r²SCAN, with no atom moved, in r²SCAN0, which has 25% exact exchange at every range, with the rest of exchange and correlation from r²SCAN."], "in_general": "Bands and any moments are made self-consistent in the hybrid from the ground state's magnetic order, with atoms held and without spin–orbit coupling. The less a crystal screens, the more exact exchange it needs. In our tests against 125 nonmagnetic solids' measured gaps, HSE06 was mostly nearer where PBE0 gave under 5 eV, which averaged 0.5 too wide. PBE0 was nearer above. Beyond 6.5 eV both fell short. The DFT code gives the levels and the moments, and our own scripts find the band edges among them."}, "notes": ["The DFT code calculated the crystal as relaxed in r²SCAN, with no atom moved, in r²SCAN0, which has 25% exact exchange at every range, with the rest of exchange and correlation from r²SCAN."], "structure": {"cell": {"a": 10.028, "b": 6.942, "c": 5.51}, "sites": [["Ag", "4a", 0, 0, 0], ["Ag", "4c", 0.1355, 0.25, 0.5086], ["Cr", "4c", 0.3176, 0.25, 0.0223], ["O", "4c", 0.1534, 0.25, 0.0782], ["O", "4c", 0.3496, 0.25, 0.729], ["O", "8d", 0.1152, 0.5566, 0.6482]], "relaxed_in": "r²SCAN", "starting_structure": "a measured one from the Crystallography Open Database"}, "values": {"band_gap_by_r²SCAN0_in_eV": 3.38}, "notes_on_the_results": {"notes": ["Band gap (r²SCAN0): 3.38 eV, indirect, from Γ to the zone-boundary point k = (0, 0.5, 0.5). The least direct gap is 3.46 eV, at a point near k = (0, 0, 0.33). r²SCAN's own gap is 1.49 eV, and its least direct gap is 1.58 eV. Here k is in the reciprocal axes of the conventional cell."]}, "run_times": {"this_calculation": ["r²SCAN0 single point with band energies (28 atoms, 54 k-points, bands at 7 k-points): 87 s on 16 vCPUs (AMD EPYC)."]}}